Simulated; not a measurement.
{"material": "amorphous Si₀.₆Hf₀.₄O₂ on 4H-SiC", "family": "amorphous insulators on GaN and silicon carbide", "design": {"channel": "4H-SiC", "host": "Si", "guest": "Hf", "share": 0.4, "nitrogen": 0}, "what": "one cell of amorphous Si₀.₆Hf₀.₄O₂", "formula": "Hf14O70Si21", "method": "Quenched from the melt with the learned potential PET-MAD, which also gave the vibrations, and relaxed with its cell in r²SCAN (our DFT code). The gap with vibrations is from one snapshot, so its difference from the gap at rest is noisy. A gap is at Γ. It passes over one filled level for every 20 anions, and up to as many empty ones that are spread over fewer than ten atoms. The optical permittivity is from r²SCAN in VASP.", "check_against_measurements": {"summary": "Barriers for holes were compared with 18 photoemission values from three groups, mostly of simple oxides on GaN. A change of insulator within one group's values was 0.63 eV off, against 1.03 eV for predicting no change, but among the metal oxides alone it was hardly better than predicting no change. Barriers for electrons failed the same check (1.6 eV off, no better than no change), and oxynitrides, the interface's own dipole and the other properties are unchecked.", "properties": {"barrier for holes": {"bar": "missed, with an error in a change of 0.63 eV, where 0.5 was allowed and predicting no change gives 1.03", "least_change_taken_as_resolved": "0.65 eV"}}, "failed": {"barrier for electrons": "an error in a change of 1.63 eV, against a bar of 0.50 and 1.60 for predicting no change"}}, "known_limit": "Against 12 measured cases on GaN and SiC, ten of this method's conduction edges were within about 0.8 eV, as often high as low. MgO's was about 3 eV too low, and that of an oxide of Al and Ti 1.5 eV too high. So a change in the barrier for electrons between insulators was no better than predicting none.", "caveats": ["By our own rule, a cell is partly crystallised if its cations' strongest Bragg peak is over half a perfect crystal's. Glassy ones have 0.15 to 0.4 of it, and some lie between.", "The hybrid's gaps of these glasses can miss those of real films by about 2 eV either way. Silica's is 9.9 eV against a measured 8.9 (Afanas'ev and Stesmans, 2000), and MgO's barriers on GaN are 2.3 eV for holes and 0.1 for electrons, against a measured 1.2 and 2.8 (Supardan and colleagues, 2019)."], "quench_ps": 13.8, "partly_crystallised": false, "density_g_cm3": 4.402, "optical_permittivity_zz": 2.641, "gap_ev": {"r2scan": 5.438, "hse06": 6.586, "dielectric_dependent_pbe0": 8.659, "dielectric_dependent_pbe0_with_vibrations": 7.984}, "cations": {"Hf": {"anions_around": 5.929, "median_bond_angstrom": 2.085}, "Si": {"anions_around": 4.0, "median_bond_angstrom": 1.623}}, "largest_force_left_ev_angstrom": 0.046, "structure_from_learned_potential": {"lattice_angstrom": [[11.784, 0.0, 0.0], [0.0, 11.784, 0.0], [0.0, 0.0, 11.784]], "sites_fractional": [["O", 0.181, 0.4983, 0.3501], ["Hf", 0.3241, 0.4976, 0.9725], ["Si", 0.389, 0.0415, 0.3487], ["O", 0.4111, 0.435, 0.1377], ["Hf", 0.3139, 0.8374, 0.5214], ["Hf", 0.1623, 0.3191, 0.6896], ["O", 0.0126, 0.943, 0.8867], ["O", 0.3658, 0.1732, 0.0342], ["O", 0.565, 0.1506, 0.9459], ["O", 0.224, 0.3547, 0.0603], ["O", 0.7162, 0.2188, 0.3004], ["O", 0.6734, 0.9024, 0.9622], ["O", 0.7612, 0.1712, 0.7862], ["Si", 0.6047, 0.295, 0.3229], ["O", 0.0066, 0.8007, 0.7162], ["Si", 0.0251, 0.9323, 0.7514], ["Hf", 0.0765, 0.6913, 0.6156], ["Si", 0.1054, 0.3273, 0.9932], ["Hf", 0.8268, 0.6118, 0.7864], ["Hf", 0.4721, 0.2481, 0.8205], ["O", 0.8937, 0.1405, 0.1973], ["O", 0.9075, 0.4149, 0.5074], ["O", 0.374, 0.3626, 0.872], ["O", 0.4689, 0.5767, 0.9942], ["O", 0.5126, 0.2472, 0.2242], ["Hf", 0.3369, 0.2846, 0.1742], ["Si", 0.741, 0.3077, 0.8021], ["O", 0.9309, 0.0065, 0.6843], ["O", 0.359, 0.9668, 0.6439], ["Si", 0.4969, 0.1927, 0.5436], ["O", 0.2088, 0.0077, 0.9737], ["O", 0.5634, 0.2714, 0.4541], ["O", 0.9478, 0.592, 0.8936], ["O", 0.7606, 0.7602, 0.8046], ["O", 0.8169, 0.3805, 0.7098], ["Si", 0.7662, 0.1091, 0.2372], ["O", 0.1289, 0.8052, 0.0169], ["Si", 0.1315, 0.694, 0.0969], ["Si", 0.2699, 0.0444, 0.7208], ["O", 0.1453, 0.7879, 0.4874], ["O", 0.0085, 0.2825, 0.6539], ["O", 0.4133, 0.1171, 0.4617], ["O", 0.5628, 0.6051, 0.1974], ["Si", 0.2535, 0.3984, 0.4112], ["Si", 0.0948, 0.9343, 0.9965], ["O", 0.2623, 0.2976, 0.3203], ["O", 0.5412, 0.6037, 0.4724], ["O", 0.2079, 0.3612, 0.5331], ["O", 0.0194, 0.616, 0.4599], ["Si", 0.9516, 0.5441, 0.0242], ["O", 0.868, 0.1014, 0.9826], ["O", 0.0036, 0.6403, 0.1053], ["O", 0.6823, 0.0807, 0.1254], ["O", 0.328, 0.6747, 0.4408], ["O", 0.4283, 0.9717, 0.0333], ["Si", 0.7301, 0.4536, 0.9863], ["O", 0.5141, 0.995, 0.2956], ["Hf", 0.6468, 0.5935, 0.3442], ["Si", 0.9611, 0.1155, 0.0804], ["O", 0.2245, 0.1655, 0.6828], ["O", 0.3503, 0.106, 0.2336], ["O", 0.9041, 0.6044, 0.6295], ["Si", 0.2803, 0.6056, 0.7047], ["O", 0.0195, 0.4274, 0.0276], ["O", 0.1316, 0.3313, 0.859], ["O", 0.6703, 0.7638, 0.3301], ["O", 0.6334, 0.4253, 0.3148], ["O", 0.1566, 0.5469, 0.6697], ["O", 0.8199, 0.2083, 0.5617], ["O", 0.3831, 0.5603, 0.6254], ["Hf", 0.507, 0.0882, 0.1291], ["Si", 0.5214, 0.5168, 0.1051], ["Si", 0.9005, 0.5513, 0.4976], ["O", 0.6203, 0.4293, 0.0614], ["O", 0.1594, 0.7364, 0.2245], ["O", 0.5844, 0.1037, 0.6102], ["O", 0.6987, 0.932, 0.5525], ["O", 0.6093, 0.334, 0.7864], ["O", 0.2514, 0.7365, 0.6641], ["O", 0.4347, 0.2484, 0.6515], ["O", 0.7593, 0.002, 0.3211], ["O", 0.4912, 0.855, 0.5065], ["O", 0.5464, 0.8252, 0.7713], ["Si", 0.888, 0.3192, 0.6034], ["Hf", 0.7805, 0.0661, 0.6415], ["Hf", 0.7134, 0.0678, 0.9369], ["Si", 0.6651, 0.8515, 0.8363], ["O", 0.8235, 0.5159, 0.066], ["O", 0.6909, 0.9767, 0.7703], ["O", 0.7122, 0.5314, 0.8733], ["O", 0.2998, 0.5885, 0.8344], ["O", 0.7789, 0.3347, 0.9328], ["O", 0.0544, 0.2103, 0.0451], ["Hf", 0.6399, 0.9062, 0.3888], ["Hf", 0.1641, 0.6599, 0.3667], ["O", 0.7991, 0.5883, 0.4207], ["O", 0.3055, 0.9412, 0.3907], ["Hf", 0.5424, 0.936, 0.6442], ["O", 0.0285, 0.9958, 0.0988], ["Si", 0.3363, 0.0511, 0.9718], ["Si", 0.4129, 0.5698, 0.4913], ["O", 0.1589, 0.9638, 0.7268], ["O", 0.3561, 0.0748, 0.8323], ["O", 0.3806, 0.4541, 0.4269], ["O", 0.2166, 0.5992, 0.055]]}, "structure_after_r2scan": {"lattice_angstrom": [[11.901, -0.381, -0.19], [-0.381, 11.952, 0.164], [-0.19, 0.164, 11.178]], "sites_fractional": [["O", 0.1762, 0.4747, 0.3517], ["Hf", 0.3061, 0.4837, 0.9493], ["Si", 0.387, 0.0393, 0.3418], ["O", 0.4173, 0.4327, 0.1129], ["Hf", 0.3052, 0.8383, 0.5168], ["Hf", 0.1837, 0.3113, 0.7132], ["O", 0.0048, 0.9374, 0.8999], ["O", 0.3736, 0.1822, 0.0179], ["O", 0.5723, 0.1481, 0.9531], ["O", 0.223, 0.3574, 0.0661], ["O", 0.7284, 0.2486, 0.3015], ["O", 0.6782, 0.9133, 0.9904], ["O", 0.7625, 0.172, 0.7862], ["Si", 0.6122, 0.3093, 0.3222], ["O", 0.9873, 0.7922, 0.7241], ["Si", 0.0135, 0.925, 0.7578], ["Hf", 0.0651, 0.706, 0.5982], ["Si", 0.0979, 0.3113, 0.0131], ["Hf", 0.853, 0.6516, 0.7899], ["Hf", 0.4671, 0.2434, 0.8298], ["O", 0.8965, 0.1258, 0.2374], ["O", 0.9017, 0.422, 0.4906], ["O", 0.3475, 0.3461, 0.841], ["O", 0.4532, 0.5666, 0.9477], ["O", 0.5203, 0.2516, 0.2204], ["Hf", 0.3458, 0.284, 0.1739], ["Si", 0.7409, 0.3059, 0.794], ["O", 0.9231, 0.998, 0.6856], ["O", 0.3481, 0.9619, 0.6439], ["Si", 0.5062, 0.1835, 0.5428], ["O", 0.1978, 0.0163, 0.9962], ["O", 0.5708, 0.2757, 0.4583], ["O", 0.9677, 0.6025, 0.9034], ["O", 0.7678, 0.7767, 0.8354], ["O", 0.8184, 0.372, 0.6962], ["Si", 0.765, 0.1255, 0.2681], ["O", 0.1225, 0.8063, 0.0361], ["Si", 0.1529, 0.6852, 0.0934], ["Si", 0.2597, 0.0363, 0.7159], ["O", 0.1405, 0.7924, 0.4709], ["O", 0.028, 0.3184, 0.6505], ["O", 0.4168, 0.1129, 0.4578], ["O", 0.5632, 0.6155, 0.1603], ["Si", 0.2671, 0.3964, 0.4193], ["Si", 0.087, 0.9325, 0.0182], ["O", 0.2857, 0.2964, 0.3303], ["O", 0.5414, 0.6299, 0.4629], ["O", 0.2435, 0.3623, 0.5551], ["O", 0.998, 0.63, 0.4311], ["Si", 0.9658, 0.5337, 0.032], ["O", 0.8774, 0.1075, 0.0041], ["O", 0.0341, 0.613, 0.1285], ["O", 0.6873, 0.0897, 0.1463], ["O", 0.3243, 0.6822, 0.4397], ["O", 0.4181, 0.9774, 0.0444], ["Si", 0.7412, 0.4608, 0.973], ["O", 0.5084, 0.9958, 0.2941], ["Hf", 0.6375, 0.6106, 0.3255], ["Si", 0.9639, 0.1065, 0.117], ["O", 0.2152, 0.1546, 0.6775], ["O", 0.3505, 0.1108, 0.2241], ["O", 0.9032, 0.6085, 0.6226], ["Si", 0.2575, 0.5941, 0.6727], ["O", 0.0178, 0.4138, 0.0247], ["O", 0.116, 0.2834, 0.8776], ["O", 0.6692, 0.7812, 0.3169], ["O", 0.6226, 0.4408, 0.3076], ["O", 0.1554, 0.5697, 0.5717], ["O", 0.8463, 0.2039, 0.5572], ["O", 0.3849, 0.5799, 0.6305], ["Hf", 0.5146, 0.0965, 0.1276], ["Si", 0.5202, 0.5228, 0.0679], ["Si", 0.8892, 0.555, 0.4844], ["O", 0.6202, 0.4448, 0.0312], ["O", 0.2115, 0.7067, 0.2225], ["O", 0.5956, 0.0958, 0.6023], ["O", 0.6876, 0.9143, 0.5718], ["O", 0.6083, 0.3258, 0.7836], ["O", 0.2345, 0.7293, 0.6798], ["O", 0.441, 0.2188, 0.6576], ["O", 0.7375, 0.0358, 0.3755], ["O", 0.4816, 0.8582, 0.51], ["O", 0.5496, 0.8231, 0.7946], ["Si", 0.9025, 0.3253, 0.5971], ["Hf", 0.7805, 0.0665, 0.6356], ["Hf", 0.7223, 0.0757, 0.9495], ["Si", 0.6702, 0.8573, 0.861], ["O", 0.8351, 0.5115, 0.0695], ["O", 0.6928, 0.9809, 0.7848], ["O", 0.7417, 0.542, 0.8541], ["O", 0.2266, 0.5091, 0.7824], ["O", 0.7792, 0.3392, 0.931], ["O", 0.0613, 0.2063, 0.1008], ["Hf", 0.6252, 0.9043, 0.3983], ["Hf", 0.1596, 0.6321, 0.3688], ["O", 0.7815, 0.5924, 0.4137], ["O", 0.298, 0.9398, 0.3783], ["Hf", 0.5402, 0.9326, 0.6592], ["O", 0.0222, 0.9861, 0.1257], ["Si", 0.327, 0.0526, 0.9797], ["Si", 0.4156, 0.5892, 0.4892], ["O", 0.1471, 0.9512, 0.7263], ["O", 0.3458, 0.065, 0.8344], ["O", 0.3859, 0.4745, 0.421], ["O", 0.2211, 0.6089, 0.0095]]}, "run_times": ["r²SCAN and HSE06 on the channel's crystal in our DFT code (8 atoms): 8 s on 16 vCPUs (Intel Xeon).", "melt, quench and vibrations of the glass with PET-MAD, 6 runs (105 atoms): 2,410 to 2,754 s each on 4 vCPUs (AMD EPYC).", "r²SCAN relaxation of the glass in our DFT code, 6 runs (105 atoms): 123 to 707 s each on 16 vCPUs (AMD EPYC, Intel Xeon).", "levels of the glass in our DFT code, once with HSE06 and twice with dielectric-dependent PBE0, 6 runs (105 atoms): 325 to 522 s each on 16 vCPUs (AMD EPYC).", "melt and quench of the insulator on the channel with PET-MAD, 10 runs (285 atoms): 1,143 to 1,670 s each on 16 vCPUs (AMD EPYC).", "r²SCAN relaxation of the stack in our DFT code, 10 runs (381 atoms): 181 to 527 s each on 16 vCPUs (AMD EPYC, Intel Xeon)."]}